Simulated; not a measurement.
{"formula": "TaRu4Ga3", "space_group": "I4/mmm", "property": "Bader charges", "method": {"name": "r²SCAN, with Bader's analysis of the density", "program": "our DFT code", "known_error": "In our tests on over 100 crystals, our DFT code's and VASP's mean charges of an element differed by 0.01 e in the median, and by about 0.3 e at most, in perchlorates, where our DFT code's match a calculation with all the electrons."}, "notes": ["A Bader charge is not an oxidation state: in a salt it's usually smaller, and in an alloy it also counts how the atoms share the space.", "Our own script averages the atoms' charges, and gives any maximum of the density on a bond between two like atoms of a non-metal or metalloid to those atoms.", "Electrons between the atoms, as in an electride, count as an atom's unless the density has a maximum there.", "The values leave out spin–orbit coupling."], "values": {"mean_charges_e": {"Ta": 1.46, "Ru": -0.72, "Ga": 0.47}, "mean_basin_volumes_Å3": {"Ta": 12.2, "Ru": 16.5, "Ga": 11.2}}, "structure": {"cell": {"a": 4.304, "c": 12.084}, "sites": [["Ta", "2a", 0, 0, 0], ["Ru", "8g", 0, 0.5, 0.129], ["Ga", "2b", 0, 0, 0.5], ["Ga", "4e", 0, 0, 0.251]], "relaxed_in": "r²SCAN", "starting_structure": "a calculated one from the Alexandria database"}, "ground_state": {"method": "r²SCAN", "program": "our DFT code", "energy_above_hull_meV_per_atom": 0, "magnetic_order": "none"}, "run_times": {"this_property": ["Our DFT code, r²SCAN single point with Bader charges (8 atoms, 800 k-points): 31 s on 4 vCPUs (AMD EPYC)."]}}